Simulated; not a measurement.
{"formula": "Fr2RbAmF6", "space_group": "R-3m", "property": "orbital make-up of the electronic states", "method": {"name": "r²SCAN, with Löwdin's projections of the states", "program": "our DFT code", "known_error": "In our tests on 61 crystals, our DFT code and VASP agreed within 0.05 eV on a centre and 1 point on a share nine times in ten, but another choice of orbitals often changes a share by 10 to 60% of itself, and typically moves a centre by 0.1 eV, or by 0.3 for an early metal's d and 0.7 for a metal's p."}, "notes": ["Our DFT code projects the states on free atoms' orbitals, made orthogonal by Löwdin's method, and our own script averages over energy, so counts and shares are approximate.", "A shell's centre is the mean energy of the middle 80% of its filled states, over all its element's atoms, and its marks are the means around their 10% and 90% points. Its count includes its share of the bonds, so a formally empty shell has one too.", "What a shell has below the lowest energy that is counted, as in the 2s bands of N, O and F, is left out, so its count can be short.", "Energies are from the valence-band top, and states are counted down to −12 eV, or −17 for Rb 4p. A shell may have gaps between its marks, so its centre is a mean and needn't be a level. Weight in a distant band can pull a mark far out, and the centre too.", "In reality the 5f states of Am are much changed by spin–orbit coupling and by correlation, which are left out, so their figures are only a rough guide.", "The shares of the highest filled and the lowest empty state are means over any states that are degenerate with them. Those within 0.3 eV can differ, since a flatter band nearby can outweigh that state.", "The rest of the states lies in shells that aren't named, such as most elements' outer s, or in no orbital, as between the atoms. Most metals' empty p shells aren't projected on, so their neighbours' counts and shares take in part of that weight.", "The d shell of Am is wide enough to take in part of the neighbours' states, so its weight in the filled states can be too high.", "These states are calculated without spin–orbit coupling, which would split Rb 4p.", "The remaining notes are on the crystal's structure and ground state.", "Nearly all the compounds of Am and Fr from which the hull is built are copies of like elements' compounds, so a missing competing phase is likelier than usual.", "A partly filled 5f shell has several states in r²SCAN, and a calculation can end in one that is up to 0.1 eV per atom above the lowest, with another gap and another ranking of the magnetic orders. An order of the 5f electrons can distort a crystal far more here than it really does: in our tests it strained a cubic one by 3.5%. In our tests against measurement, r²SCAN bound trivalent americium too weakly, by about 0.8 eV for each Am atom, and tetravalent by 0.4. So it can make americium divalent where it really isn't.", "The ground state's moments on americium are the spins alone, without the orbital moments that spin–orbit coupling brings. In trivalent americium, the usual kind, the orbital moment cancels the spin, so americium may really have no moment.", "r²SCAN puts the filled 5f levels of americium too high and the empty ones too low, so the real gap may be much wider than r²SCAN's, as it was by 1.5 to 2 eV in our tests of three dioxides.", "With spin–orbit coupling a gap in r²SCAN is usually too narrow, so it needn't be nearer the real one than the gap without.", "r²SCAN can choose the wrong magnetic order, or give one to a crystal that really has none."], "caution": "The crystal's structure or ground state is in some doubt; see the notes after the results.", "structure": {"cell": {"a": 6.945, "c": 17.5}, "sites": [["Fr", "6c", 0, 0, 0.238], ["Rb", "3a", 0, 0, 0], ["Am", "3b", 0, 0, 0.5], ["F", "18h", 0.1598, 0.8402, 0.5694]], "relaxed_in": "r²SCAN", "starting_structure": "a guess, made by putting other elements into another crystal's structure, with its cell estimated from like compounds, by learned potentials and a fit to DFT's volumes"}, "values": {"filled_shells": {"Rb 4p": {"electrons_per_atom": 6.0, "centre_eV": -10.48, "lower_mark_eV": -10.5, "upper_mark_eV": -9.9}, "Am 6d": {"electrons_per_atom": 1.0, "centre_eV": -5.48, "lower_mark_eV": -8.0, "upper_mark_eV": -4.9}, "Am 5f": {"electrons_per_atom": 6.2, "centre_eV": -0.5, "lower_mark_eV": -2.8, "upper_mark_eV": 0.0}, "F 2p": {"electrons_per_atom": 5.7, "centre_eV": -4.74, "lower_mark_eV": -5.4, "upper_mark_eV": -4.3}}, "shares_within_0.3_eV_of_the_valence_band_top_percent": {"Am 5f": 91, "F 2p": 8, "the rest": 2}, "shares_within_0.3_eV_of_the_conduction_band_bottom_percent": {"Am 5f": 90, "F 2p": 8, "the rest": 2}, "shares_of_the_highest_filled_state_percent": {"Am 5f": 90, "F 2p": 9, "the rest": 2}, "shares_of_the_lowest_empty_state_percent": {"Am 5f": 91, "F 2p": 7, "the rest": 2}, "other_spins_edge_below_the_valence_band_top_eV": 4.09, "other_spins_edge_above_the_conduction_band_bottom_eV": 1.42, "top_and_bottom_have_opposite_spins": false}, "ground_state": {"method": "r²SCAN", "program": "our DFT code", "energy_above_hull_meV_per_atom": 15, "magnetic_order": "ferromagnetic", "kind_of_order_is_decided_in_this_method": false}, "notes_on_the_results": {"notes": ["The highest energy at which Rb 4p holds most of the states is −10.41 eV, and the next band begins 2.15 eV above that.", "The remaining notes are on the crystal's structure and ground state.", "The crystal's relaxation began in space group Fm-3m with 10 atoms in the primitive cell, and didn't keep that symmetry.", "The magnetic order is undecided, since the lowest states are too close to rank with confidence."]}, "run_times": {"this_property": ["Our DFT code, r²SCAN single point with density of states (10 atoms, 6×6×6 k-mesh, 11×11×11 k-mesh for the density of states, spin-polarised): 60 s on 16 vCPUs (Intel Xeon)."]}}